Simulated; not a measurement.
{"material": "amorphous SiO₂/largely crystalline HfO₂ with an oxide layer of 75% Sr and 25% Li", "family": "dipole layers between amorphous silica and largely crystalline hafnia", "design": {"dopant": "Sr", "codopant": "Li", "share": 25}, "added_cations_1e14_per_cm2": {"Li": 1.81, "Sr": 5.44}, "method": "Learned potentials made this structure. NEP89 quenched the two films, and PET-MAD relaxed them, and then, with every mass set to 25 u, melted the middle of the stack at 5000 K, held it at 3200 K for 4.5 ps, cooled it to 1400 K in 9 ps and then to 100 K, and relaxed it. r²SCAN at 500 eV (PAW, Γ point, dipole correction) then relaxed it for up to 12 steps, towards 0.12 eV/Å. Atoms tagged 0 stayed where the potentials put them, and those tagged 2 moved as one body. The undoped stacks' and crystalline oxides' values were calculated beforehand in the DFT code, with the same PAW files. A threshold shift is the vacuum step of a blank, which is the same stack with a layer of HfO₂, less this stack's.", "check_against_measurements": "This method missed its check: for six elements, differences between mean shifts were 0.32 V off, where 0.25 was allowed and predicting no change gives 0.44. That supports a large change's direction, and not its size. The other quantities are unchecked. No measured shift was compared for Li. Measured with Sr alone, in other stacks: the most negative of five caps of unknown dose (Kirsch et al., Applied Physics Letters, 2008), whose shifts were 0.25 to 0.6 V in size (Sivasubramani et al., VLSI Symposium 2007).", "limits": "There is no silicon channel, gate metal or fixed charge, and the layer was put at the interface by hand. The potentials have no explicit long-range electrostatics. PET-MAD's energies favour large dipoles more than r²SCAN's do, so it probably exaggerates differences between layers. The slab's free faces can set its gap. The melt's height is fixed by an assumed volume for each oxide, which the added thickness mostly repeats.", "note": "This is one small glass. Its step scatters from glass to glass by 0.6 to 1.2 V, depending on the layer, so only the mean of many is a prediction. A state's shares are as the DFT code divides it among the atoms, and another division would give other shares.", "zero_of_the_shifts": "The blank only adds HfO₂ to HfO₂, which should shift nothing, yet its vacuum step lies 0.26 ± 0.05 V from that of the stack with no layer, for an unknown cause. So the zero of these shifts is unsure by about that much, and those from the blank were mostly more negative than the measured ones.", "threshold_shift_of_all_cells_V": {"mean": -1.219, "standard_error": 0.075, "cells": 128, "mean_from_the_stack_with_no_layer": -0.954}, "r2SCAN": {"vacuum_step_hafnia_less_silica_eV": 0.694, "slab_gap_eV": 3.214, "highest_filled_state_shares": {"Si": 0.0, "O": 0.95, "Hf": 0.04, "Sr": 0.02, "Li": 0.0}, "lowest_empty_state_shares": {"Si": 0.3, "O": 0.67, "Hf": 0.0, "Sr": 0.02, "Li": 0.0}, "threshold_shift_V": -2.321, "largest_force_left_eV_per_angstrom": 0.134, "dopants": {"Li": {"effective_coordination_number": 3.04, "oxygen_bond_angstrom": 2.03, "share_of_its_oxygens_on_Si": 0.57, "share_of_its_oxygens_on_Hf": 0.43}, "Sr": {"effective_coordination_number": 5.15, "oxygen_bond_angstrom": 2.524, "share_of_its_oxygens_on_Si": 0.56, "share_of_its_oxygens_on_Hf": 0.52}}, "Si_O_Si_bridges": 45, "oxygens_on_one_Si": 7, "O_O_bonds": 0}, "structure_from_the_learned_potentials": {"cell_angstrom": [10.5, 10.5, 29.0], "elements": "Si Si O O Si O O Si O Si Si Si O O O O Si Si O O O O Si O O O O O Si O Si O O O O O Si O Si O Si O O O O O O O O O Si O Si Si Si Si O Si O O O O O Si Si O O O O O O Si O O O O O O Hf O O O O O Hf O O Hf O Hf O O Hf O O O Hf Hf O Hf Hf O O Hf O O O O Hf Hf O Hf Hf Hf O O O O Hf O O O O O O O Hf O Hf Hf O O Hf O O O O Hf Hf Hf O Hf O O Sr Sr Li O Sr Sr O Sr O O O O Li Sr O", "tags": "100111101110010111010010101001011010100111000111111010001110000100111010112212212112222221111121121222211212222121211112221111112122212121211122111111111111111", "positions_angstrom": [[7.95, 2.888, 14.504], [10.06, 7.42, 6.553], [2.42, 7.739, 7.691], [3.703, 7.852, 9.946], [9.606, 5.385, 13.393], [0.732, 3.577, 9.685], [3.96, 4.548, 10.168], [6.4, 3.985, 7.099], [5.683, 10.174, 10.881], [2.779, 2.16, 12.05], [8.555, 1.397, 11.997], [7.18, 6.887, 6.246], [9.618, 8.591, 7.604], [2.783, 1.3, 13.378], [2.889, 2.609, 8.615], [0.698, 9.766, 10.491], [0.045, 3.518, 11.209], [7.696, 4.566, 9.934], [6.654, 5.325, 6.156], [8.983, 3.8, 10.435], [2.307, 5.9, 5.895], [6.117, 7.909, 5.516], [4.922, 4.372, 11.412], [0.992, 3.598, 7.089], [4.312, 3.005, 12.12], [8.722, 7.001, 5.687], [6.916, 8.176, 11.999], [6.251, 1.048, 8.663], [8.091, 9.01, 7.969], [7.559, 2.146, 13.043], [3.432, 8.661, 8.541], [2.51, 1.162, 10.733], [10.397, 4.996, 12.013], [0.709, 1.144, 8.536], [6.415, 4.116, 10.86], [4.889, 4.062, 7.668], [8.096, 7.165, 11.602], [2.571, 5.163, 8.37], [4.986, 8.916, 6.141], [9.541, 7.958, 11.376], [1.684, 0.288, 9.636], [0.6, 9.248, 13.234], [0.806, 8.001, 5.648], [0.138, 6.085, 7.313], [6.625, 2.439, 6.518], [5.791, 10.251, 13.53], [7.735, 1.378, 10.622], [6.698, 3.705, 15.046], [9.989, 2.154, 11.979], [7.908, 6.195, 10.288], [3.72, 7.186, 11.518], [2.778, 10.134, 8.534], [10.302, 9.382, 11.886], [1.266, 2.675, 8.424], [3.678, 4.028, 8.735], [6.469, 0.862, 7.038], [4.779, 5.895, 12.029], [5.732, 9.297, 12.29], [9.184, 4.015, 14.172], [7.447, 4.266, 8.298], [7.717, 10.283, 6.982], [4.834, 8.659, 7.747], [3.55, 8.438, 5.454], [6.84, 0.248, 9.93], [1.484, 5.181, 7.144], [7.299, 7.582, 7.732], [1.611, 3.28, 12.01], [7.812, 9.509, 9.466], [9.003, 10.349, 12.236], [5.354, 0.035, 6.113], [4.341, 8.418, 12.4], [2.321, 7.546, 6.076], [5.372, 5.946, 17.578], [2.962, 9.52, 17.888], [3.822, 4.331, 23.495], [6.267, 7.825, 23.542], [8.413, 0.839, 19.672], [6.587, 6.073, 21.73], [7.704, 0.825, 22.01], [3.203, 6.716, 14.899], [3.866, 6.07, 21.534], [10.394, 7.602, 19.345], [2.708, 7.73, 19.904], [9.121, 9.573, 21.534], [7.704, 4.324, 22.016], [9.075, 7.826, 23.491], [3.821, 0.826, 23.486], [2.456, 7.822, 22.012], [6.262, 0.821, 23.535], [1.558, 4.037, 18.203], [5.544, 2.763, 17.794], [5.409, 0.832, 19.627], [9.174, 9.434, 19.354], [10.381, 4.576, 19.2], [9.069, 0.827, 23.487], [5.612, 9.487, 17.698], [1.577, 6.208, 15.7], [10.369, 6.073, 23.119], [2.346, 6.085, 17.807], [2.456, 4.324, 22.016], [5.12, 9.571, 23.114], [6.586, 2.575, 21.728], [1.341, 9.574, 21.732], [6.582, 4.37, 18.194], [0.418, 2.236, 18.424], [6.266, 4.32, 23.546], [8.342, 9.174, 17.583], [9.114, 2.578, 21.534], [5.118, 6.072, 23.122], [2.452, 0.825, 22.015], [3.865, 2.581, 21.536], [9.088, 6.105, 19.46], [7.707, 7.823, 22.016], [4.299, 2.475, 19.413], [1.336, 6.073, 21.725], [0.467, 9.929, 18.624], [5.226, 7.712, 19.47], [8.07, 5.946, 17.766], [9.227, 2.72, 19.371], [9.073, 4.331, 23.492], [3.868, 9.571, 21.53], [1.335, 2.574, 21.725], [2.83, 0.838, 19.841], [0.828, 7.888, 16.418], [2.69, 4.357, 19.864], [7.884, 4.343, 19.932], [1.816, 0.796, 17.889], [7.881, 7.826, 19.853], [10.368, 9.572, 23.121], [4.05, 6.087, 19.336], [1.017, 7.821, 23.542], [1.012, 0.825, 23.544], [5.118, 2.574, 23.121], [5.225, 4.412, 19.714], [1.016, 4.321, 23.542], [8.234, 3.12, 17.737], [3.825, 7.824, 23.484], [1.529, 8.129, 18.309], [10.366, 2.574, 23.119], [6.675, 7.814, 17.7], [2.923, 2.572, 17.839], [4.408, 9.624, 19.362], [6.592, 9.572, 21.722], [9.115, 6.075, 21.534], [2.76, 9.521, 14.4], [0.687, 2.193, 14.594], [5.572, 1.576, 13.215], [0.916, 4.326, 16.274], [0.783, 6.512, 10.128], [5.531, 5.974, 14.89], [8.717, 1.755, 15.329], [6.991, 0.937, 17.236], [6.939, 7.636, 15.773], [1.558, 0.554, 15.996], [2.24, 6.795, 11.81], [8.266, 6.225, 12.94], [9.288, 4.304, 16.594], [9.179, 8.521, 15.25], [10.45, 6.3, 14.392]]}, "structure_after_r2SCAN": {"cell_angstrom": [10.5, 10.5, 29.0], "elements": "Si Si O O Si O O Si O Si Si Si O O O O Si Si O O O O Si O O O O O Si O Si O O O O O Si O Si O Si O O O O O O O O O Si O Si Si Si Si O Si O O O O O Si Si O O O O O O Si O O O O O O Hf O O O O O Hf O O Hf O Hf O O Hf O O O Hf Hf O Hf Hf O O Hf O O O O Hf Hf O Hf Hf Hf O O O O Hf O O O O O O O Hf O Hf Hf O O Hf O O O O Hf Hf Hf O Hf O O Sr Sr Li O Sr Sr O Sr O O O O Li Sr O", "tags": "100111101110010111010010101001011010100111000111111010001110000100111010112212212112222221111121121222211212222121211112221111112122212121211122111111111111111", "positions_angstrom": [[8.265, 2.843, 14.516], [10.06, 7.42, 6.553], [2.42, 7.739, 7.691], [3.68, 7.829, 9.93], [9.848, 5.337, 13.36], [0.797, 3.572, 9.69], [3.981, 4.566, 10.148], [6.4, 3.985, 7.099], [5.725, 10.06, 10.822], [2.898, 2.123, 11.995], [8.556, 1.402, 12.038], [7.18, 6.887, 6.246], [9.618, 8.591, 7.604], [3.13, 1.23, 13.28], [2.889, 2.609, 8.615], [0.697, 9.757, 10.429], [0.094, 3.47, 11.19], [7.763, 4.555, 9.919], [6.654, 5.325, 6.156], [9.04, 3.765, 10.389], [2.307, 5.9, 5.895], [6.117, 7.909, 5.516], [4.992, 4.379, 11.355], [0.992, 3.598, 7.089], [4.383, 3.022, 12.044], [8.722, 7.001, 5.687], [7.001, 8.087, 12.009], [6.251, 1.048, 8.663], [8.091, 9.01, 7.969], [7.638, 2.267, 13.074], [3.432, 8.661, 8.541], [2.552, 1.134, 10.695], [10.528, 4.973, 11.916], [0.709, 1.144, 8.536], [6.471, 4.1, 10.805], [4.889, 4.062, 7.668], [8.212, 7.113, 11.622], [2.571, 5.163, 8.37], [4.986, 8.916, 6.141], [9.621, 7.952, 11.383], [1.69, 0.286, 9.619], [0.722, 9.321, 13.137], [0.806, 8.001, 5.648], [0.138, 6.085, 7.313], [6.625, 2.439, 6.518], [5.896, 10.215, 13.476], [7.676, 1.384, 10.69], [7.232, 3.777, 15.312], [10.021, 2.096, 11.895], [8.006, 6.175, 10.287], [3.806, 7.157, 11.517], [2.778, 10.134, 8.534], [10.334, 9.418, 11.845], [1.266, 2.675, 8.424], [3.678, 4.028, 8.735], [6.469, 0.862, 7.038], [4.918, 5.917, 11.912], [5.838, 9.244, 12.256], [9.505, 3.937, 14.113], [7.447, 4.266, 8.298], [7.717, 10.283, 6.982], [4.834, 8.659, 7.747], [3.55, 8.438, 5.454], [6.858, 0.251, 9.934], [1.484, 5.181, 7.144], [7.299, 7.582, 7.732], [1.665, 3.166, 12.038], [7.868, 9.545, 9.454], [9.011, 10.336, 12.199], [5.354, 0.035, 6.113], [4.434, 8.396, 12.356], [2.321, 7.546, 6.076], [6.003, 5.826, 17.246], [3.617, 9.387, 17.521], [4.533, 4.152, 23.184], [6.978, 7.646, 23.232], [9.094, 0.659, 19.367], [7.298, 5.894, 21.42], [8.415, 0.647, 21.7], [3.711, 6.367, 14.548], [4.577, 5.891, 21.223], [11.039, 7.382, 18.912], [3.405, 7.588, 19.56], [9.832, 9.394, 21.223], [8.415, 4.146, 21.706], [9.786, 7.647, 23.18], [4.532, 0.647, 23.175], [3.166, 7.644, 21.701], [6.973, 0.642, 23.224], [2.207, 3.871, 17.915], [6.192, 2.502, 17.486], [6.064, 0.633, 19.326], [9.873, 9.244, 19.088], [11.043, 4.412, 18.904], [9.78, 0.649, 23.176], [6.239, 9.277, 17.418], [2.109, 6.02, 15.431], [11.08, 5.894, 22.809], [2.942, 5.913, 17.454], [3.166, 4.146, 21.706], [5.831, 9.392, 22.803], [7.297, 2.397, 21.417], [2.052, 9.395, 21.422], [7.22, 4.15, 17.693], [1.091, 2.078, 18.193], [6.977, 4.142, 23.235], [8.989, 9.027, 17.344], [9.825, 2.4, 21.223], [5.829, 5.893, 22.811], [3.163, 0.646, 21.704], [4.576, 2.402, 21.225], [9.719, 5.904, 19.154], [8.418, 7.644, 21.705], [4.969, 2.302, 19.098], [2.047, 5.894, 21.414], [1.174, 9.744, 18.431], [5.916, 7.526, 19.205], [8.746, 5.766, 17.418], [9.874, 2.566, 19.074], [9.784, 4.152, 23.181], [4.579, 9.392, 21.219], [2.046, 2.395, 21.414], [3.507, 0.655, 19.537], [1.584, 7.84, 16.036], [3.376, 4.194, 19.54], [8.537, 4.162, 19.598], [2.449, 0.642, 17.649], [8.562, 7.637, 19.549], [11.079, 9.394, 22.81], [4.751, 5.903, 19.023], [1.728, 7.642, 23.231], [1.722, 0.646, 23.233], [5.828, 2.395, 22.81], [5.91, 4.235, 19.298], [1.727, 4.142, 23.231], [8.935, 2.946, 17.404], [4.536, 7.645, 23.174], [2.206, 7.963, 17.986], [11.077, 2.395, 22.808], [7.327, 7.636, 17.468], [3.572, 2.402, 17.522], [5.037, 9.436, 19.062], [7.302, 9.393, 21.412], [9.826, 5.897, 21.223], [3.0, 9.381, 14.348], [0.949, 2.077, 14.536], [5.168, 1.432, 13.37], [1.441, 4.147, 16.003], [0.907, 6.533, 10.149], [6.081, 5.965, 14.688], [9.032, 1.556, 15.069], [7.643, 0.68, 17.101], [7.554, 7.553, 15.527], [1.913, 0.414, 15.802], [2.341, 6.748, 11.851], [8.46, 6.14, 12.93], [9.901, 4.372, 16.405], [9.78, 8.467, 15.12], [10.782, 6.211, 14.299]]}, "run_times": ["melt and quench of 2 cells with the learned potential PET-MAD, 64 runs (159 atoms): 2,457 to 6,247 s each on 4 vCPUs (AMD EPYC, Intel Xeon).", "r²SCAN relaxation, 128 runs (159 atoms): 148 to 805 s each on 16 vCPUs (AMD EPYC, Intel Xeon).", "HSE06 single point, 4 runs (159 atoms): 485 to 818 s each on 16 vCPUs (AMD EPYC, Intel Xeon)."]}